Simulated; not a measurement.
{"material": "amorphous SiO₂/largely crystalline HfO₂ with an oxide layer of 75% Ac and 25% Pb", "family": "dipole layers between amorphous silica and largely crystalline hafnia", "design": {"dopant": "Pb", "codopant": "Ac", "share": 75}, "added_cations_1e14_per_cm2": {"Ac": 5.44, "Pb": 1.81}, "method": "Learned potentials made this structure. NEP89 quenched the two films, and PET-MAD relaxed them, and then, with every mass set to 25 u, melted the middle of the stack at 5000 K, held it at 3200 K for 4.5 ps, cooled it to 1400 K in 9 ps and then to 100 K, and relaxed it. r²SCAN at 500 eV (PAW, Γ point, dipole correction) then relaxed it for up to 12 steps, towards 0.12 eV/Å. Atoms tagged 0 stayed where the potentials put them, and those tagged 2 moved as one body. The undoped stacks' and crystalline oxides' values were calculated beforehand in the DFT code, with the same PAW files. A threshold shift is the vacuum step of a blank, which is the same stack with a layer of HfO₂, less this stack's.", "check_against_measurements": "This method missed its check: for six elements, differences between mean shifts were 0.32 V off, where 0.25 was allowed and predicting no change gives 0.44. That supports a large change's direction, and not its size. The other quantities are unchecked. No measured shift was compared for Ac. No measured shift was compared for Pb.", "limits": "There is no silicon channel, gate metal or fixed charge, and the layer was put at the interface by hand. The potentials have no explicit long-range electrostatics. PET-MAD's energies favour large dipoles more than r²SCAN's do, so it probably exaggerates differences between layers. The slab's free faces can set its gap. The melt's height is fixed by an assumed volume for each oxide, which the added thickness mostly repeats.", "note": "This is one small glass. Its step scatters from glass to glass by 0.6 to 1.2 V, depending on the layer, so only the mean of many is a prediction. A state's shares are as the DFT code divides it among the atoms, and another division would give other shares.", "zero_of_the_shifts": "The blank only adds HfO₂ to HfO₂, which should shift nothing, yet its vacuum step lies 0.26 ± 0.05 V from that of the stack with no layer, for an unknown cause. So the zero of these shifts is unsure by about that much, and those from the blank were mostly more negative than the measured ones.", "threshold_shift_of_all_cells_V": {"mean": -0.815, "standard_error": 0.072, "cells": 127, "mean_from_the_stack_with_no_layer": -0.549}, "r2SCAN": {"vacuum_step_hafnia_less_silica_eV": -0.531, "slab_gap_eV": 3.755, "highest_filled_state_shares": {"Si": 0.0, "O": 0.91, "Hf": 0.01, "Ac": 0.06, "Pb": 0.01}, "lowest_empty_state_shares": {"Si": 0.02, "O": 0.44, "Hf": 0.21, "Ac": 0.05, "Pb": 0.29}, "threshold_shift_V": -1.444, "largest_force_left_eV_per_angstrom": 0.11, "dopants": {"Ac": {"effective_coordination_number": 5.64, "oxygen_bond_angstrom": 2.535, "share_of_its_oxygens_on_Si": 0.37, "share_of_its_oxygens_on_Hf": 0.67}, "Pb": {"effective_coordination_number": 3.46, "oxygen_bond_angstrom": 2.34, "share_of_its_oxygens_on_Si": 0.57, "share_of_its_oxygens_on_Hf": 0.43}}, "Si_O_Si_bridges": 43, "oxygens_on_one_Si": 10, "O_O_bonds": 0}, "structure_from_the_learned_potentials": {"cell_angstrom": [10.5, 10.5, 30.0], "elements": "Si Si O O O Si O Si Si O O Si O O Si O O O O O O Si O O Si Si Si Si O O O Si O O O O Si O Si O O O O O Si O O O Si O O Si O Si O O Si O O O Si O Si O O O O O Si O Si O O O O Hf O Hf O Hf O O Hf O Hf Hf O O Hf O O O Hf O Hf O Hf O O O Hf O Hf O Hf Hf O Hf O O O O O O O O O O O O Hf O O O O Hf Hf O O Hf O O O Hf Hf Hf O Hf O O Hf O O O O O Ac Pb O O O Ac O Ac O Pb Ac Ac O O O O Ac", "tags": "0110110001000111101101101011110110011101111111001001001110100000110001002121111122221222211212122111112211122121112121212212121212222122211122111111111111111111111", "positions_angstrom": [[5.265, 9.789, 6.306], [7.65, 5.702, 9.374], [0.866, 6.065, 13.219], [4.364, 3.748, 6.711], [8.663, 5.081, 10.5], [1.278, 4.536, 12.808], [2.082, 4.79, 7.361], [4.171, 7.804, 8.319], [0.012, 1.104, 7.033], [4.122, 9.844, 11.832], [4.382, 6.175, 8.038], [0.307, 8.926, 6.041], [2.952, 1.602, 7.516], [4.315, 0.84, 15.504], [8.868, 9.374, 11.053], [7.988, 1.461, 12.696], [7.262, 6.508, 13.17], [5.263, 8.869, 7.683], [9.536, 2.602, 10.718], [8.428, 0.278, 10.394], [6.665, 4.502, 8.831], [3.949, 8.25, 11.481], [1.795, 2.93, 9.249], [0.81, 10.486, 6.144], [0.514, 10.08, 13.386], [8.231, 9.89, 6.278], [1.804, 7.286, 13.627], [6.837, 7.29, 11.846], [2.943, 4.391, 12.7], [1.793, 0.302, 12.643], [0.596, 0.721, 8.531], [4.801, 1.103, 17.022], [0.642, 3.495, 13.828], [3.448, 6.298, 5.67], [4.139, 8.991, 5.38], [7.528, 8.783, 11.818], [3.058, 0.579, 11.68], [6.949, 2.53, 10.619], [2.056, 1.378, 8.849], [1.087, 8.684, 14.079], [9.314, 8.335, 9.887], [2.649, 6.826, 14.937], [6.843, 6.738, 10.321], [5.395, 3.757, 13.336], [9.959, 4.121, 10.363], [3.842, 1.895, 12.196], [1.498, 8.148, 5.25], [10.365, 4.466, 8.837], [8.24, 1.712, 11.133], [6.758, 9.815, 5.619], [2.825, 8.132, 7.461], [5.916, 3.375, 9.738], [8.307, 6.558, 8.13], [2.994, 7.885, 5.853], [3.898, 8.063, 9.888], [2.708, 0.618, 10.107], [4.258, 3.487, 12.242], [8.932, 0.849, 6.67], [7.896, 9.458, 15.02], [9.318, 9.075, 5.352], [3.603, 5.219, 6.931], [0.397, 2.699, 6.922], [4.455, 2.186, 7.317], [5.073, 0.924, 6.48], [4.765, 3.94, 10.749], [0.692, 4.467, 11.314], [5.297, 2.321, 8.716], [10.45, 8.149, 7.459], [1.056, 3.74, 8.031], [5.212, 7.436, 12.052], [9.045, 8.014, 8.289], [8.076, 9.159, 7.711], [2.151, 5.784, 24.69], [6.926, 4.974, 15.651], [9.147, 5.784, 24.687], [1.581, 8.603, 19.437], [5.129, 7.25, 16.634], [4.161, 7.419, 21.117], [10.282, 6.085, 15.918], [7.253, 1.717, 20.557], [9.14, 2.975, 24.746], [2.146, 0.534, 24.696], [0.398, 1.826, 24.324], [0.402, 0.572, 22.741], [9.821, 3.202, 18.886], [9.153, 9.663, 23.227], [9.152, 0.535, 24.698], [0.397, 3.298, 22.938], [3.899, 7.074, 24.322], [0.589, 4.932, 18.709], [5.406, 9.02, 21.121], [5.648, 8.224, 24.75], [8.72, 8.674, 19.595], [5.644, 0.534, 24.683], [4.536, 6.3, 18.208], [7.406, 0.567, 22.74], [2.15, 4.412, 23.219], [9.238, 4.756, 20.875], [10.155, 2.469, 17.088], [1.765, 7.796, 17.562], [7.286, 5.255, 19.967], [5.241, 1.2, 20.27], [9.144, 4.409, 23.221], [7.385, 5.82, 22.74], [0.589, 5.695, 20.66], [5.324, 9.982, 19.336], [2.11, 4.444, 21.109], [5.642, 4.414, 23.223], [2.151, 2.976, 24.747], [7.492, 7.206, 19.915], [2.149, 8.226, 24.748], [10.439, 7.464, 19.808], [0.171, 10.008, 18.961], [6.33, 3.559, 20.687], [7.403, 8.544, 22.938], [9.273, 2.006, 20.57], [5.644, 5.782, 24.701], [9.356, 9.786, 21.18], [3.887, 0.565, 22.735], [1.179, 2.221, 19.611], [5.649, 9.655, 23.219], [5.641, 2.974, 24.747], [2.025, 9.905, 20.953], [3.9, 8.54, 22.93], [8.688, 8.567, 17.611], [3.894, 1.825, 24.316], [1.256, 5.964, 17.108], [3.896, 3.288, 22.922], [5.098, 5.964, 20.262], [7.398, 7.073, 24.324], [0.402, 8.544, 22.928], [0.403, 5.821, 22.735], [7.391, 3.294, 22.928], [0.347, 0.674, 20.649], [0.402, 7.078, 24.318], [2.15, 9.662, 23.221], [3.903, 5.817, 22.739], [6.948, 3.562, 17.136], [3.703, 0.495, 18.121], [5.994, 5.004, 18.239], [7.394, 1.828, 24.318], [9.154, 8.224, 24.75], [2.225, 7.109, 20.716], [8.397, 4.635, 18.327], [7.323, 10.27, 19.595], [5.985, 10.489, 17.325], [3.528, 2.889, 19.81], [7.889, 3.584, 13.866], [5.097, 2.633, 17.454], [7.337, 2.175, 15.608], [3.962, 8.236, 19.109], [8.659, 0.373, 16.796], [3.114, 5.14, 17.514], [3.409, 9.042, 16.001], [2.691, 7.656, 12.298], [1.313, 2.223, 15.49], [5.042, 6.074, 14.404], [6.242, 0.062, 13.886], [4.93, 8.65, 14.385], [7.798, 2.216, 18.563], [9.992, 9.623, 12.206], [0.07, 0.475, 14.647], [8.231, 7.186, 15.769]]}, "structure_after_r2SCAN": {"cell_angstrom": [10.5, 10.5, 30.0], "elements": "Si Si O O O Si O Si Si O O Si O O Si O O O O O O Si O O Si Si Si Si O O O Si O O O O Si O Si O O O O O Si O O O Si O O Si O Si O O Si O O O Si O Si O O O O O Si O Si O O O O Hf O Hf O Hf O O Hf O Hf Hf O O Hf O O O Hf O Hf O Hf O O O Hf O Hf O Hf Hf O Hf O O O O O O O O O O O O Hf O O O O Hf Hf O O Hf O O O Hf Hf Hf O Hf O O Hf O O O O O Ac Pb O O O Ac O Ac O Pb Ac Ac O O O O Ac", "tags": "0110110001000111101101101011110110011101111111001001001110100000110001002121111122221222211212122111112211122121112121212212121212222122211122111111111111111111111", "positions_angstrom": [[5.265, 9.789, 6.306], [7.644, 5.706, 9.366], [0.94, 6.135, 13.169], [4.364, 3.748, 6.711], [8.657, 5.101, 10.495], [1.31, 4.599, 12.76], [2.082, 4.79, 7.361], [4.171, 7.804, 8.319], [0.012, 1.104, 7.033], [4.208, 9.89, 11.768], [4.382, 6.175, 8.038], [0.307, 8.926, 6.041], [2.952, 1.602, 7.516], [4.397, 1.005, 15.374], [8.925, 9.417, 11.015], [8.093, 1.495, 12.645], [7.378, 6.548, 13.07], [5.263, 8.869, 7.683], [9.579, 2.637, 10.68], [8.51, 0.313, 10.323], [6.665, 4.502, 8.831], [4.012, 8.292, 11.479], [1.801, 2.93, 9.24], [0.81, 10.486, 6.144], [0.576, 10.119, 13.339], [8.231, 9.89, 6.278], [1.868, 7.336, 13.645], [6.899, 7.35, 11.786], [2.965, 4.423, 12.669], [1.86, 0.318, 12.587], [0.596, 0.721, 8.531], [4.953, 1.293, 16.86], [0.626, 3.561, 13.75], [3.448, 6.298, 5.67], [4.139, 8.991, 5.38], [7.566, 8.849, 11.749], [3.128, 0.609, 11.645], [6.977, 2.517, 10.587], [2.056, 1.378, 8.849], [1.127, 8.728, 14.057], [9.356, 8.347, 9.867], [2.704, 6.857, 14.966], [6.86, 6.79, 10.263], [5.442, 3.822, 13.285], [9.968, 4.164, 10.365], [3.877, 1.946, 12.14], [1.498, 8.148, 5.25], [10.365, 4.466, 8.837], [8.298, 1.732, 11.086], [6.758, 9.815, 5.619], [2.825, 8.132, 7.461], [5.93, 3.37, 9.736], [8.307, 6.558, 8.13], [2.994, 7.885, 5.853], [3.892, 8.071, 9.881], [2.741, 0.622, 10.078], [4.289, 3.538, 12.22], [8.932, 0.849, 6.67], [8.035, 9.54, 14.932], [9.318, 9.075, 5.352], [3.603, 5.219, 6.931], [0.397, 2.699, 6.922], [4.455, 2.186, 7.317], [5.073, 0.924, 6.48], [4.786, 3.975, 10.717], [0.714, 4.549, 11.269], [5.297, 2.321, 8.716], [10.45, 8.149, 7.459], [1.056, 3.74, 8.031], [5.28, 7.466, 12.002], [9.045, 8.014, 8.289], [8.076, 9.159, 7.711], [2.441, 6.042, 24.557], [7.105, 5.106, 15.542], [9.436, 6.042, 24.554], [1.822, 8.805, 19.338], [5.383, 7.379, 16.548], [4.431, 7.671, 20.989], [10.515, 6.148, 15.845], [7.516, 1.92, 20.387], [9.429, 3.232, 24.613], [2.435, 0.791, 24.563], [0.687, 2.083, 24.191], [0.691, 0.83, 22.608], [10.097, 3.407, 18.738], [9.443, 9.921, 23.094], [9.441, 0.793, 24.565], [0.686, 3.556, 22.805], [4.188, 7.332, 24.19], [0.845, 5.124, 18.59], [5.681, 9.28, 20.982], [5.938, 8.482, 24.617], [8.971, 8.863, 19.478], [5.934, 0.791, 24.55], [4.814, 6.479, 18.144], [7.696, 0.824, 22.607], [2.439, 4.669, 23.086], [9.509, 4.988, 20.77], [10.386, 2.628, 16.961], [1.958, 7.935, 17.494], [7.568, 5.453, 19.852], [5.515, 1.437, 20.082], [9.434, 4.667, 23.088], [7.674, 6.078, 22.607], [0.864, 5.901, 20.518], [5.571, 10.216, 19.177], [2.397, 4.675, 20.99], [5.931, 4.672, 23.09], [2.441, 3.234, 24.614], [7.731, 7.405, 19.754], [2.438, 8.484, 24.615], [10.686, 7.698, 19.78], [0.439, 10.221, 18.844], [6.629, 3.77, 20.591], [7.693, 8.802, 22.805], [9.534, 2.23, 20.423], [5.934, 6.04, 24.568], [9.595, 10.042, 21.051], [4.176, 0.822, 22.602], [1.426, 2.438, 19.471], [5.939, 9.913, 23.086], [5.931, 3.232, 24.614], [2.281, 10.117, 20.849], [4.189, 8.798, 22.797], [8.985, 8.717, 17.514], [4.183, 2.082, 24.183], [1.549, 6.113, 16.932], [4.185, 3.546, 22.789], [5.389, 6.203, 20.19], [7.688, 7.331, 24.191], [0.691, 8.802, 22.795], [0.693, 6.079, 22.602], [7.681, 3.552, 22.795], [0.61, 0.899, 20.507], [0.691, 7.336, 24.185], [2.44, 9.92, 23.088], [4.192, 6.075, 22.606], [7.162, 3.727, 17.024], [3.906, 0.695, 18.009], [6.194, 5.109, 18.194], [7.684, 2.085, 24.186], [9.443, 8.482, 24.617], [2.506, 7.308, 20.585], [8.635, 4.831, 18.198], [7.582, 10.458, 19.376], [6.147, 10.677, 17.117], [3.807, 3.189, 19.559], [8.002, 3.7, 13.749], [5.289, 2.822, 17.261], [7.524, 2.343, 15.505], [4.214, 8.462, 18.977], [8.838, 0.506, 16.686], [3.398, 5.285, 17.518], [3.627, 9.171, 16.01], [2.784, 7.699, 12.333], [1.444, 2.304, 15.352], [5.168, 6.17, 14.348], [6.345, 0.154, 13.851], [4.982, 8.723, 14.281], [8.026, 2.408, 18.429], [10.06, 9.644, 12.156], [0.148, 0.566, 14.562], [8.454, 7.286, 15.682]]}, "run_times": ["melt and quench of 2 cells with the learned potential PET-MAD, 64 runs (163 atoms): 2,033 to 6,212 s each on 4 vCPUs (AMD EPYC, Intel Xeon).", "r²SCAN relaxation, 128 runs (163 atoms): 341 to 1,994 s each on 16 vCPUs (AMD EPYC, Intel Xeon).", "HSE06 single point, 4 runs (163 atoms): 802 to 1,280 s each on 16 vCPUs (AMD EPYC, Intel Xeon)."]}